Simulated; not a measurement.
{"formula": "Ge3F8", "space_group": "P2_1/c", "property": "Bader charges", "method": {"name": "r²SCAN+rVV10, with Bader's analysis of the density", "program": "our DFT code", "known_error": "In our tests on over 100 crystals, our DFT code's and VASP's mean charges of an element differed by 0.01 e in the median, and by about 0.3 e at most, in perchlorates, where our DFT code's match a calculation with all the electrons."}, "notes": ["Sites are numbered by element in the order of the structure's list, and are given only where an element's atoms differ by 0.05 e or more.", "A Bader charge is not an oxidation state: in a salt it's usually smaller, and in an alloy it also counts how the atoms share the space.", "Our own script averages the atoms' charges, and gives any maximum of the density on a bond between two like atoms of a non-metal or metalloid to those atoms.", "The remaining notes are on the crystal's structure and ground state.", "The gap of a halide in r²SCAN+rVV10 is typically 25 to 35% too narrow, by our tests."], "structure": {"cell": {"a": 4.86, "b": 5.039, "c": 12.605, "beta": 111.89}, "sites": [["Ge", "2a", 0, 0, 0], ["Ge", "4e", 0.3747, 0.0926, 0.3317], ["F", "4e", 0.0158, 0.5602, 0.3623], ["F", "4e", 0.219, 0.6952, 0.0584], ["F", "4e", 0.3317, 0.1867, 0.0375], ["F", "4e", 0.4127, 0.0799, 0.752]], "relaxed_in": "r²SCAN+rVV10", "starting_structure": "a calculated one from the Materials Project"}, "values": {"mean_charges_e": {"Ge": 2.0, "F": -0.75}, "charges_of_unlike_sites_e": {"Ge1": 2.8, "Ge2": 1.6}, "mean_basin_volumes_Å3": {"Ge": 13.0, "F": 13.0}}, "ground_state": {"method": "r²SCAN+rVV10", "program": "our DFT code", "energy_above_hull_meV_per_atom": 0, "magnetic_order": "none"}, "run_times": {"this_property": ["Our DFT code, r²SCAN+rVV10 single point with Bader charges (22 atoms, 128 k-points): 10 s on 16 vCPUs (AMD EPYC)."]}}